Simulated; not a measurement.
{"formula": "CaCo2Si", "space_group": "R-3m", "property": "orbital make-up of the electronic states", "method": {"name": "r²SCAN, with Löwdin's projections of the states", "program": "our DFT code", "known_error": "In our tests on 61 crystals, our DFT code and VASP agreed within 0.05 eV on a centre and 1 point on a share nine times in ten, but another choice of orbitals often changes a share by 10 to 60% of itself, and typically moves a centre by 0.1 eV, or by 0.3 for an early metal's d and 0.7 for a metal's p."}, "notes": ["Our DFT code projects the states on free atoms' orbitals, made orthogonal by Löwdin's method, and our own script averages over energy, so counts and shares are approximate.", "A shell's centre is the mean energy of the middle 80% of its filled states, over all its element's atoms, and its marks are the means around their 10% and 90% points. Its count includes its share of the bonds, so a formally empty shell has one too.", "Energies are from the Fermi level, and states are counted down to −12 eV, or −17 for Si 3p. A shell may have gaps between its marks, so its centre is a mean and needn't be a level. Weight in a distant band can pull a mark far out, and the centre too.", "Densities of states are of both spins, and are converged to about 5%, except beside narrow peaks and in dips. Those at the Fermi level are averaged over about 0.1 eV, so beside a steep edge they take in its tail.", "The rest of the states lies in shells that aren't named, such as most elements' outer s, or in no orbital, as between the atoms. Most metals' empty p shells aren't projected on, so their neighbours' counts and shares take in part of that weight.", "The empty d shell of Ca is projected on for the shares, and not for the counts.", "The d shell of Ca is wide enough to take in part of the neighbours' states, so its weight at the Fermi level can be too high.", "The remaining notes are on the crystal's structure and ground state.", "r²SCAN puts the magnetic metals Cr, Fe and Co too low in energy beside many of their compounds, so one that has been made can seem unstable, most of all where that element is among its competing phases.", "r²SCAN can give a metal moments that are too large, or that the real one lacks, and can choose the wrong order."], "structure": {"cell": {"a": 4.034, "c": 15.282}, "sites": [["Ca", "3a", 0, 0, 0], ["Co", "6c", 0, 0, 0.1797], ["Si", "3b", 0, 0, 0.5]], "relaxed_in": "r²SCAN", "starting_structure": "a calculated one from the Alexandria database"}, "values": {"filled_shells": {"Co 3d": {"electrons_per_atom": 7.9, "centre_eV": -2.61, "lower_mark_eV": -4.5, "upper_mark_eV": -1.1}, "Si 3p": {"electrons_per_atom": 3.6, "centre_eV": -3.5, "lower_mark_eV": -5.8, "upper_mark_eV": -0.8}}, "states_at_the_fermi_level_per_eV_per_atom": 0.3, "mean_states_per_eV_per_atom_in_ranges_from_the_fermi_level": {"−1.5 to 0 eV": 0.72, "−0.3 to 0 eV": 0.41, "0 to 0.3 eV": 0.2, "0 to 1.5 eV": 0.73}, "shares_at_the_fermi_level_percent": {"Co 3d": 51, "Si 3p": 29, "Ca 3d": 12, "the rest": 9}, "states_at_the_fermi_level_per_eV_per_atom_of_its_element": {"Ca 3d": 0.14, "Co 3d": 0.31, "Si 3p": 0.34}}, "ground_state": {"method": "r²SCAN", "program": "our DFT code", "energy_above_hull_meV_per_atom": 45, "magnetic_order": "ferromagnetic"}, "notes_on_the_results": {"notes": ["Within 1.5 eV of the Fermi level the density of states, per eV and atom and averaged over about 0.1 eV, is highest (1.61) at +0.60 eV. It stays above half of that from +0.43 to +0.78 eV. Within 1.5 eV of the Fermi level it is lowest (0.19) at +0.20 eV."]}, "run_times": {"this_property": ["Our DFT code, r²SCAN single point with density of states, 4 runs (4 atoms, 19×19×19 k-mesh for the density of states, spin-polarised): from 23 s (10×10×10 k-mesh) to 41 s (16×16×16 k-mesh) on 16 vCPUs (AMD EPYC), summing to 2.1 min.", "Of these, the runs added for the analysis of the shells (methods run: r²SCAN) used 15 vCPU-minutes.", "Of these, the runs added for the analysis of the Fermi level (methods run: r²SCAN) used 18 vCPU-minutes.", "A calculation may also rest on runs that weren't added for it."]}}